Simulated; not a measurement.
{"formula": "Sr2Zn3Ga5", "space_group": "Ibam", "property": "relaxed structure and formation energy", "method": {"name": "r²SCAN", "program": "dft", "known_error": "On alloys and other crystals with few anions or none in our tests, it missed measured formation enthalpies by 0.05 eV per atom and volumes by 1.5% on average. Its competing phases and elements may have used any of our builds. Put on one zero, their energies agreed within 0.13 meV per atom in nine of ten, but about one magnetic run in fifty ended in another state."}, "notes": ["A learned potential took the relaxation's first steps, and DFT finished it. No distortion of lower symmetry was looked for, except any that an order of spins or orbitals brings, so the crystal may be unstable against one.", "The hull is built from a list of measured and predicted phases of these elements, in the same method. Most of those were relaxed by a learned potential and then loosely by DFT, which in a few left the potential's cell as it was.", "The states at the Fermi level are averaged over about 0.1 eV.", "A label such as Zn1 counts that element's sites, in the structure's order.", "The formation energy is relative to fcc Sr (ferromagnetic in r²SCAN, unlike the real metal; the moments lower that metal by about 8 meV per Sr atom), hcp Zn and α-Ga.", "Our list of phases has no other structure of this formula, so none was compared."], "structure": {"cell": {"a": 10.907, "b": 12.183, "c": 6.093}, "sites": [["Sr", "8j", 0.2493, 0.3745, 0], ["Zn", "4a", 0, 0, 0.25], ["Zn", "8j", 0.1329, 0.6243, 0], ["Ga", "4b", 0.5, 0, 0.25], ["Ga", "8g", 0, 0.2484, 0.25], ["Ga", "8j", 0.1356, 0.1238, 0]], "relaxed_in": "r²SCAN", "before_relaxation": {"source": "a calculated one from the Alexandria database", "space_group": "Ibam", "cell": {"a": 10.939, "b": 12.425, "c": 6.185}, "sites": [["Sr", "8j", 0.2494, 0.3745, 0], ["Zn", "4a", 0, 0, 0.25], ["Zn", "8j", 0.1325, 0.6252, 0], ["Ga", "4b", 0.5, 0, 0.25], ["Ga", "8g", 0, 0.2485, 0.25], ["Ga", "8j", 0.1351, 0.1234, 0]]}}, "values": {"formation_energy_eV_per_atom": -0.431, "energy_above_hull_meV_per_atom": 5, "cohesive_energy_eV_per_atom": 2.65, "band_gap_eV": 0.0, "states_at_fermi_level_per_eV_per_atom": 0.3, "unenhanced_sommerfeld_coefficient_mJ_per_K2_per_mol_of_atoms": 0.7, "density_g_per_cm3": 5.91, "volume_Å3_per_atom": 20.24, "magnetic_order": "none", "dimensions_of_bonding": 3, "is_polar": false, "nearest_neighbours_Å": {"Zn–Ga": 2.52, "Ga–Ga": 2.61, "Sr–Ga": 3.29}, "neighbours": {"Sr": "10 Ga (1 at 3.29, 3 at 3.30 and 6 at 3.47 Å) and 6 Zn (3 at 3.30, 1 at 3.31 and 2 at 3.48 Å)", "Zn1": "6 Ga (4 at 2.60 and 2 at 3.03 Å), 2 Zn at 3.05 Å and 4 Sr at 3.48 Å [distorted cuboctahedron]", "Zn2": "5 Ga (1 at 2.52, 2 at 2.59 and 2 at 2.61 Å) and 4 Sr (3 at 3.30 and 1 at 3.31 Å)", "Ga1": "4 Zn at 2.59 Å, 4 Ga (2 at 3.05 and 2 at 3.06 Å) and 4 Sr at 3.47 Å [distorted cuboctahedron]", "Ga2": "5 Ga (2 at 2.61, 2 at 3.05 and 1 at 3.06 Å), 3 Zn (2 at 2.61 and 1 at 3.03 Å) and 4 Sr at 3.47 Å [distorted cuboctahedron]", "Ga3": "3 Zn (1 at 2.52 and 2 at 2.60 Å), 2 Ga at 2.61 Å and 4 Sr (1 at 3.29 and 3 at 3.30 Å)"}, "lowest_mixture_of_other_formulas": [{"formula": "SrZn2Ga2", "space_group": "I4/mmm", "share_of_atoms": 0.667, "formation_energy_eV_per_atom": -0.419, "structure_is_by_analogy": true}, {"formula": "Sr2ZnGa7", "space_group": "P-4m2", "share_of_atoms": 0.333, "formation_energy_eV_per_atom": -0.468, "structure_is_from": "Alexandria"}], "energy_above_that_mixture_meV_per_atom": 5}, "notes_on_the_results": {"notes": ["The relaxed crystal is itself among the listed phases, one from Alexandria.", "No lower state came from starting with parallel spins.", "Its electrons could fill whole bands, but these overlap the next by at least 1.28 eV."]}, "run_times": {"relaxation_and_ground_state": ["The learned potential PET-MAD, first guess at the structure, which DFT may not use (20 atoms): 11 s on 4 vCPUs (AMD EPYC).", "r²SCAN single point, 2 runs (20 atoms): 23 s (24 k-points, spin-polarised) and 24 s (96 k-points, light settings) on 4 vCPUs (AMD EPYC).", "r²SCAN single point, 3 runs (20 atoms): from 13 s (96 k-points, spin-polarised, light settings) to 16 s (256 k-points) on 16 vCPUs (AMD EPYC), summing to 43 s.", "r²SCAN relaxation, 2 runs (20 atoms): 15 s (96 k-points, 5 steps) and 25 s (256 k-points, 4 steps) on 16 vCPUs (AMD EPYC).", "r²SCAN single point with band energies (20 atoms, 144 k-points, bands at 117 k-points): 30 s on 16 vCPUs (AMD EPYC).", "Together these used 34 vCPU-minutes."]}}